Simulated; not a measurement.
{"formula": "NiSi", "space_group": "Pnma", "property": "core-level shift in X-ray photoemission", "of": {"line": "Ni 2p", "reference": "NiAl, in space group 221"}, "method": {"name": "r²SCAN without spin–orbit coupling, with a core electron lifted to the Fermi level on one atom in a supercell of 64 atoms, and the valence electrons relaxed (ΔSCF). Our own script subtracts the reference crystal's result", "program": "VASP 6.6.1", "known_error": "In our tests on 43 lines of metals it missed the measured shifts by 0.3 eV on average, and Pd's and Pt's in intermetallics were about 0.6 too high."}, "notes": ["A positive shift is a higher binding energy than the reference's. The initial-state part is from the level's depth in the ground state, and the screening part is positive where the hole is screened less well than in the reference. Satellites, vibrations and surfaces are left out.", "The level's depth is from the crystal's own cell, and the screening part from two runs of the supercell with the same settings, with the hole and without. There the hole's atom is a species of its own, and the others may have softer PAW files.", "The reference was calculated at its measured structure."], "caution": "The crystal's structure or ground state is in some doubt; see the notes after the results.", "structure": {"cell": {"a": 5.104, "b": 3.354, "c": 5.558}, "sites": [["Ni", "4c", 0.0078, 0.25, 0.1888], ["Si", "4c", 0.1787, 0.25, 0.5841]], "relaxed_in": "r²SCAN", "starting_structure": "a measured one from the Crystallography Open Database"}, "values": {"binding_energy_from_the_fermi_level_eV": 853.6, "binding_energy_shift_eV": 0.8, "initial_state_part_eV": 0.77, "screening_part_eV": 0.03, "counted_from": "the Fermi level", "reference_counted_from": "the Fermi level"}, "ground_state": {"method": "r²SCAN", "program": "our DFT code", "energy_above_hull_meV_per_atom": 0, "magnetic_order": "none"}, "notes_on_the_results": {"notes": ["The remaining notes are on the crystal's structure and ground state.", "Learned potentials relaxed some other structures of this formula and put them higher, and DFT didn't calculate them, so one may still be lower."]}, "run_times": {"this_property": ["VASP, r²SCAN ground state with its core levels, 2 runs: 33 s (2 atoms, 8,788 k-points) and 85 s (8 atoms, 924 k-points) on 16 vCPUs.", "VASP, r²SCAN ΔSCF core-level binding energy from a ground state and a core-hole run, 2 runs: 3.7 min (32 atoms, 4×4×4 k-mesh) and 64 min (64 atoms, 3×3×3 k-mesh) on 16 vCPUs (AMD EPYC).", "Together these used 18 vCPU-hours.", "Its runs, timed or not, include those on its reference."]}}